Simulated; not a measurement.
{"series": "2 H, at the vacancy that N262 leaves in a stack of Si₃N₄ on the polar faces of Al₀.₂₅Ga₀.₇₅N, and in stacks of the same bonding, by the channel's share of Al", "what_changes": "the channel's share of Al", "about": "These values are gathered from the members' own records, and the series may have further members that aren't given here. A pair of members is compared in the methods that have both. The methods disagree on it if two put it in opposite orders, each by more than any stated margin, and it's otherwise too close to tell if one is within that margin. Signs are counted likewise. A percentage is null where the mean size is within the margin. Agreement between methods doesn't show that they're right.", "quantities": [{"quantity": "the binding energy against the free atoms or radicals, in eV, with the Fermi level at mid-gap in the material that each member names", "methods_and_checks": [{"for": ["0%: a vacancy of N, with GaN"], "about": "Plane-wave PAW DFT, with waves that fade out about a cutoff of 510 eV and end at 561, the one k-point (¼, ¼, ¼) and 0.01 eV of Gaussian smearing. The meta-GGA r²SCAN and the screened hybrid HSE06 each relaxed all the atoms, at a fixed lattice. The learned potential PET-MAD proposed the forms. Each defect is in its lowest held charge, and a group such as OH is whole unless a note says otherwise. A layer's band edges are calculated apart, in the same functional on a k-mesh, and lined up by the potential at its inner atoms. They are the bulk material's, and lack a thin layer's confinement, though a monolayer's are those of the lone sheet. A crystal's have r²SCAN's shift from spin–orbit coupling, which nothing else has, and a glass's lie in the tails of its bands. Against 10 measured activation energies of H₂'s reaction with dangling bonds and of the H's loss, with zero-point terms, HSE06 was 0.35 eV off on average (16% of their size). That missed our marks, but beat predicting no change between like cases. The others' mean misses were: HISS 0.36 eV (17%), r²SCAN 0.39 eV (18%). At the Si and Ge of a channel, its barriers counted from H₂ in the gas were on average 0.33 eV too low (21%), and its energies to free an H atom 0.48 eV too high (18%). Some of the measured barriers count from H₂ dissolved in the oxide, which could move that first error by 0.1 eV (6%) either way. Those are all in Si, SiGe, SiC or SiO₂, and no other material's, passivant's or step's energy was checked. r²SCAN's anharmonic X–H stretches were on average 2.6% from 12 measured ones, some of them on free surfaces. That failed our check, as it did no better between like cases than predicting no change. Against 10 measured levels of dangling bonds at Si and SiC under SiO₂, HSE06 was 0.58 eV off on average (28% of the gap). That failed our check, as it did no better between like cases than predicting no change. On Si its +1/0 levels were on average 0.31 eV too low (28%), and its 0/−1 levels 0.13 eV too high (12%). On SiC those of a C adatom over a second-layer C, which may not be the measured centre, were 2.01 eV too high (62%). On the hollow site, which was tried afterwards, its +1/0 level was 0.43 eV too low (13%), and its 0/−1 level 0.92 eV too high (28%). Against 46 measured levels of main-group defects in bulk crystals, placed in the middle of such stacks' channels, HSE06 gave a value for 43, and was 0.13 eV off on average (7% of the gap). That missed our marks, but beat predicting no change between like cases. Against 24 measured levels of transition metals placed likewise, HSE06 was 0.18 eV off on average (13% of the gap). That passed our check. Against 9 measured levels in insulators, which are less surely assigned, HSE06 gave a value for 7, and was 0.54 eV off on average (8% of the insulator's calculated gap), mostly too low. That missed our marks, but beat predicting no change between like cases. Against 36 measured valence offsets at insulators, HSE06 was 0.73 eV off on average (36% of their size), mostly too low. That missed our marks, but beat predicting no change between like cases. HSE06's isotropic hyperfine couplings were a median of 22% from 9 measured ones. That missed our marks, but beat predicting no change between like cases. For Si₃N₄ on the polar faces of GaN, the HSE06 barrier for holes from amorphous Si₃N₄ into GaN, at its (0001) face, is 0.10 eV (23%) over the median of 4 laboratories' measurements, which span 1.6 eV. For Si₃N₄ on the polar faces of GaN, the HSE06 barrier for holes from GaN into amorphous Si₃N₄, at its (000-1) face, is 0.51 eV (11% of the latter layer's calculated gap) under the median of 2 laboratories' measurements. At the nitride's K centre (a dangling bond on Si with three N behind it), HSE06 had the neutral's spin on that Si, as measured, at 6 of 6 sites, and the measured negative U at 2 of 6 sites (with no value at 1). The mean of its two levels was 1.22 eV too low (27% of the gap). This is no independent check. "}, {"for": ["25%: a vacancy of N, with Al₀.₂₅Ga₀.₇₅N"], "about": "Plane-wave PAW DFT, with waves that fade out about a cutoff of 510 eV and end at 561, the one k-point (¼, ¼, ¼) and 0.01 eV of Gaussian smearing. The meta-GGA r²SCAN and the screened hybrid HSE06 each relaxed all the atoms, at a fixed lattice. The learned potential PET-MAD proposed the forms. Each defect is in its lowest held charge, and a group such as OH is whole unless a note says otherwise. A layer's band edges are calculated apart, in the same functional on a k-mesh, and lined up by the potential at its inner atoms. They are the bulk material's, and lack a thin layer's confinement, though a monolayer's are those of the lone sheet. A crystal's have r²SCAN's shift from spin–orbit coupling, which nothing else has, and a glass's lie in the tails of its bands. Against 10 measured activation energies of H₂'s reaction with dangling bonds and of the H's loss, with zero-point terms, HSE06 was 0.35 eV off on average (16% of their size). That missed our marks, but beat predicting no change between like cases. The others' mean misses were: HISS 0.36 eV (17%), r²SCAN 0.39 eV (18%). At the Si and Ge of a channel, its barriers counted from H₂ in the gas were on average 0.33 eV too low (21%), and its energies to free an H atom 0.48 eV too high (18%). Some of the measured barriers count from H₂ dissolved in the oxide, which could move that first error by 0.1 eV (6%) either way. Those are all in Si, SiGe, SiC or SiO₂, and no other material's, passivant's or step's energy was checked. r²SCAN's anharmonic X–H stretches were on average 2.6% from 12 measured ones, some of them on free surfaces. That failed our check, as it did no better between like cases than predicting no change. Against 10 measured levels of dangling bonds at Si and SiC under SiO₂, HSE06 was 0.58 eV off on average (28% of the gap). That failed our check, as it did no better between like cases than predicting no change. On Si its +1/0 levels were on average 0.31 eV too low (28%), and its 0/−1 levels 0.13 eV too high (12%). On SiC those of a C adatom over a second-layer C, which may not be the measured centre, were 2.01 eV too high (62%). On the hollow site, which was tried afterwards, its +1/0 level was 0.43 eV too low (13%), and its 0/−1 level 0.92 eV too high (28%). Against 46 measured levels of main-group defects in bulk crystals, placed in the middle of such stacks' channels, HSE06 gave a value for 43, and was 0.13 eV off on average (7% of the gap). That missed our marks, but beat predicting no change between like cases. Against 24 measured levels of transition metals placed likewise, HSE06 was 0.18 eV off on average (13% of the gap). That passed our check. Against 9 measured levels in insulators, which are less surely assigned, HSE06 gave a value for 7, and was 0.54 eV off on average (8% of the insulator's calculated gap), mostly too low. That missed our marks, but beat predicting no change between like cases. Against 36 measured valence offsets at insulators, HSE06 was 0.73 eV off on average (36% of their size), mostly too low. That missed our marks, but beat predicting no change between like cases. HSE06's isotropic hyperfine couplings were a median of 22% from 9 measured ones. That missed our marks, but beat predicting no change between like cases. For Si₃N₄ on the polar faces of Al₀.₂₅Ga₀.₇₅N, the HSE06 barrier for holes from Al₀.₂₅Ga₀.₇₅N into amorphous Si₃N₄, at its (0001) face, is 0.83 eV (19% of the latter layer's calculated gap) under one laboratory's measurement. For Si₃N₄ on the polar faces of Al₀.₂₅Ga₀.₇₅N, the HSE06 barrier for electrons from Al₀.₂₅Ga₀.₇₅N into amorphous Si₃N₄, at its (0001) face, is 0.70 eV (94%) over one laboratory's measurement. At the nitride's K centre (a dangling bond on Si with three N behind it), HSE06 had the neutral's spin on that Si, as measured, at 6 of 6 sites, and the measured negative U at 2 of 6 sites (with no value at 1). The mean of its two levels was 1.22 eV too low (27% of the gap). This is no independent check. "}], "members": [{"member": "0%: a vacancy of N, with GaN", "note": "At mid-gap HSE06 has the charge +1 when bare, and +1 with the passivant. In HSE06's charge +3 the passivant has left the vacancy's neighbours, and bonds only to N253 and N284. That charge's energies and levels are those of the open vacancy with the passivant beside it. In HSE06's charge +2 the passivant has left the vacancy's neighbours, and bonds only to N253 and N284. That charge's energies and levels are those of the open vacancy with the passivant beside it. With the passivant: In HSE06 these atoms have left their sites in the clean stack, by up to 1.5 Å: in charge +1, Si225. The energies and levels of such a charge include that rearrangement. With the passivant: In HSE06's charge −1 one of the stack's own H atoms has left its bond (N155–H156), which makes another defect. Its energy and levels include that reaction.", "HSE06": 5.44, "HISS": 5.66, "r²SCAN": 5.43}, {"member": "25%: a vacancy of N, with Al₀.₂₅Ga₀.₇₅N", "note": "At mid-gap HSE06 has the charge +1 when bare, and +1 with the passivant. Bare: In HSE06 these atoms have left their sites in the clean stack, by up to 1.5 Å: in charge 0 and −1, Si225. The energies and levels of such a charge include that rearrangement. Bare: In charge −1 the atoms ended in different forms in HSE06 and r²SCAN, so part of their difference is one of structure. With the passivant: In HSE06 these atoms have left their sites in the clean stack, by up to 1.5 Å: in charge +1, Si225. The energies and levels of such a charge include that rearrangement. With the passivant: In charge +3 and −1 the atoms ended in different forms in HSE06 and r²SCAN, so part of their difference is one of structure.", "HSE06": 5.4, "r²SCAN": 5.41}]}, {"quantity": "the energy that passivation takes up, in eV, with atoms exchanged with their elements and the Fermi level at mid-gap in the material that each member names", "methods_and_checks": [{"for": ["0%: a vacancy of N, with GaN"], "about": "Plane-wave PAW DFT, with waves that fade out about a cutoff of 510 eV and end at 561, the one k-point (¼, ¼, ¼) and 0.01 eV of Gaussian smearing. The meta-GGA r²SCAN and the screened hybrid HSE06 each relaxed all the atoms, at a fixed lattice. The learned potential PET-MAD proposed the forms. Each defect is in its lowest held charge, and a group such as OH is whole unless a note says otherwise. A layer's band edges are calculated apart, in the same functional on a k-mesh, and lined up by the potential at its inner atoms. They are the bulk material's, and lack a thin layer's confinement, though a monolayer's are those of the lone sheet. A crystal's have r²SCAN's shift from spin–orbit coupling, which nothing else has, and a glass's lie in the tails of its bands. Against 10 measured activation energies of H₂'s reaction with dangling bonds and of the H's loss, with zero-point terms, HSE06 was 0.35 eV off on average (16% of their size). That missed our marks, but beat predicting no change between like cases. The others' mean misses were: HISS 0.36 eV (17%), r²SCAN 0.39 eV (18%). At the Si and Ge of a channel, its barriers counted from H₂ in the gas were on average 0.33 eV too low (21%), and its energies to free an H atom 0.48 eV too high (18%). Some of the measured barriers count from H₂ dissolved in the oxide, which could move that first error by 0.1 eV (6%) either way. Those are all in Si, SiGe, SiC or SiO₂, and no other material's, passivant's or step's energy was checked. r²SCAN's anharmonic X–H stretches were on average 2.6% from 12 measured ones, some of them on free surfaces. That failed our check, as it did no better between like cases than predicting no change. Against 10 measured levels of dangling bonds at Si and SiC under SiO₂, HSE06 was 0.58 eV off on average (28% of the gap). That failed our check, as it did no better between like cases than predicting no change. On Si its +1/0 levels were on average 0.31 eV too low (28%), and its 0/−1 levels 0.13 eV too high (12%). On SiC those of a C adatom over a second-layer C, which may not be the measured centre, were 2.01 eV too high (62%). On the hollow site, which was tried afterwards, its +1/0 level was 0.43 eV too low (13%), and its 0/−1 level 0.92 eV too high (28%). Against 46 measured levels of main-group defects in bulk crystals, placed in the middle of such stacks' channels, HSE06 gave a value for 43, and was 0.13 eV off on average (7% of the gap). That missed our marks, but beat predicting no change between like cases. Against 24 measured levels of transition metals placed likewise, HSE06 was 0.18 eV off on average (13% of the gap). That passed our check. Against 9 measured levels in insulators, which are less surely assigned, HSE06 gave a value for 7, and was 0.54 eV off on average (8% of the insulator's calculated gap), mostly too low. That missed our marks, but beat predicting no change between like cases. Against 36 measured valence offsets at insulators, HSE06 was 0.73 eV off on average (36% of their size), mostly too low. That missed our marks, but beat predicting no change between like cases. HSE06's isotropic hyperfine couplings were a median of 22% from 9 measured ones. That missed our marks, but beat predicting no change between like cases. For Si₃N₄ on the polar faces of GaN, the HSE06 barrier for holes from amorphous Si₃N₄ into GaN, at its (0001) face, is 0.10 eV (23%) over the median of 4 laboratories' measurements, which span 1.6 eV. For Si₃N₄ on the polar faces of GaN, the HSE06 barrier for holes from GaN into amorphous Si₃N₄, at its (000-1) face, is 0.51 eV (11% of the latter layer's calculated gap) under the median of 2 laboratories' measurements. At the nitride's K centre (a dangling bond on Si with three N behind it), HSE06 had the neutral's spin on that Si, as measured, at 6 of 6 sites, and the measured negative U at 2 of 6 sites (with no value at 1). The mean of its two levels was 1.22 eV too low (27% of the gap). This is no independent check. "}, {"for": ["25%: a vacancy of N, with Al₀.₂₅Ga₀.₇₅N"], "about": "Plane-wave PAW DFT, with waves that fade out about a cutoff of 510 eV and end at 561, the one k-point (¼, ¼, ¼) and 0.01 eV of Gaussian smearing. The meta-GGA r²SCAN and the screened hybrid HSE06 each relaxed all the atoms, at a fixed lattice. The learned potential PET-MAD proposed the forms. Each defect is in its lowest held charge, and a group such as OH is whole unless a note says otherwise. A layer's band edges are calculated apart, in the same functional on a k-mesh, and lined up by the potential at its inner atoms. They are the bulk material's, and lack a thin layer's confinement, though a monolayer's are those of the lone sheet. A crystal's have r²SCAN's shift from spin–orbit coupling, which nothing else has, and a glass's lie in the tails of its bands. Against 10 measured activation energies of H₂'s reaction with dangling bonds and of the H's loss, with zero-point terms, HSE06 was 0.35 eV off on average (16% of their size). That missed our marks, but beat predicting no change between like cases. The others' mean misses were: HISS 0.36 eV (17%), r²SCAN 0.39 eV (18%). At the Si and Ge of a channel, its barriers counted from H₂ in the gas were on average 0.33 eV too low (21%), and its energies to free an H atom 0.48 eV too high (18%). Some of the measured barriers count from H₂ dissolved in the oxide, which could move that first error by 0.1 eV (6%) either way. Those are all in Si, SiGe, SiC or SiO₂, and no other material's, passivant's or step's energy was checked. r²SCAN's anharmonic X–H stretches were on average 2.6% from 12 measured ones, some of them on free surfaces. That failed our check, as it did no better between like cases than predicting no change. Against 10 measured levels of dangling bonds at Si and SiC under SiO₂, HSE06 was 0.58 eV off on average (28% of the gap). That failed our check, as it did no better between like cases than predicting no change. On Si its +1/0 levels were on average 0.31 eV too low (28%), and its 0/−1 levels 0.13 eV too high (12%). On SiC those of a C adatom over a second-layer C, which may not be the measured centre, were 2.01 eV too high (62%). On the hollow site, which was tried afterwards, its +1/0 level was 0.43 eV too low (13%), and its 0/−1 level 0.92 eV too high (28%). Against 46 measured levels of main-group defects in bulk crystals, placed in the middle of such stacks' channels, HSE06 gave a value for 43, and was 0.13 eV off on average (7% of the gap). That missed our marks, but beat predicting no change between like cases. Against 24 measured levels of transition metals placed likewise, HSE06 was 0.18 eV off on average (13% of the gap). That passed our check. Against 9 measured levels in insulators, which are less surely assigned, HSE06 gave a value for 7, and was 0.54 eV off on average (8% of the insulator's calculated gap), mostly too low. That missed our marks, but beat predicting no change between like cases. Against 36 measured valence offsets at insulators, HSE06 was 0.73 eV off on average (36% of their size), mostly too low. That missed our marks, but beat predicting no change between like cases. HSE06's isotropic hyperfine couplings were a median of 22% from 9 measured ones. That missed our marks, but beat predicting no change between like cases. For Si₃N₄ on the polar faces of Al₀.₂₅Ga₀.₇₅N, the HSE06 barrier for holes from Al₀.₂₅Ga₀.₇₅N into amorphous Si₃N₄, at its (0001) face, is 0.83 eV (19% of the latter layer's calculated gap) under one laboratory's measurement. For Si₃N₄ on the polar faces of Al₀.₂₅Ga₀.₇₅N, the HSE06 barrier for electrons from Al₀.₂₅Ga₀.₇₅N into amorphous Si₃N₄, at its (0001) face, is 0.70 eV (94%) over one laboratory's measurement. At the nitride's K centre (a dangling bond on Si with three N behind it), HSE06 had the neutral's spin on that Si, as measured, at 6 of 6 sites, and the measured negative U at 2 of 6 sites (with no value at 1). The mean of its two levels was 1.22 eV too low (27% of the gap). This is no independent check. "}], "members": [{"member": "0%: a vacancy of N, with GaN", "note": "At mid-gap HSE06 has the charge +1 when bare, and +1 with the passivant. In HSE06's charge +3 the passivant has left the vacancy's neighbours, and bonds only to N253 and N284. That charge's energies and levels are those of the open vacancy with the passivant beside it. In HSE06's charge +2 the passivant has left the vacancy's neighbours, and bonds only to N253 and N284. That charge's energies and levels are those of the open vacancy with the passivant beside it. With the passivant: In HSE06 these atoms have left their sites in the clean stack, by up to 1.5 Å: in charge +1, Si225. The energies and levels of such a charge include that rearrangement. With the passivant: In HSE06's charge −1 one of the stack's own H atoms has left its bond (N155–H156), which makes another defect. Its energy and levels include that reaction.", "HSE06": -0.91, "HISS": -1.14, "r²SCAN": -0.76}, {"member": "25%: a vacancy of N, with Al₀.₂₅Ga₀.₇₅N", "note": "At mid-gap HSE06 has the charge +1 when bare, and +1 with the passivant. Bare: In HSE06 these atoms have left their sites in the clean stack, by up to 1.5 Å: in charge 0 and −1, Si225. The energies and levels of such a charge include that rearrangement. Bare: In charge −1 the atoms ended in different forms in HSE06 and r²SCAN, so part of their difference is one of structure. With the passivant: In HSE06 these atoms have left their sites in the clean stack, by up to 1.5 Å: in charge +1, Si225. The energies and levels of such a charge include that rearrangement. With the passivant: In charge +3 and −1 the atoms ended in different forms in HSE06 and r²SCAN, so part of their difference is one of structure."}]}, {"quantity": "the level +3/+2 with the passivant, in eV over the valence edge of the material that each member names", "methods_and_checks": [{"for": ["0%: a vacancy of N, with GaN"], "about": "Plane-wave PAW DFT, with waves that fade out about a cutoff of 510 eV and end at 561, the one k-point (¼, ¼, ¼) and 0.01 eV of Gaussian smearing. The meta-GGA r²SCAN and the screened hybrid HSE06 each relaxed all the atoms, at a fixed lattice. The learned potential PET-MAD proposed the forms. Each defect is in its lowest held charge, and a group such as OH is whole unless a note says otherwise. A layer's band edges are calculated apart, in the same functional on a k-mesh, and lined up by the potential at its inner atoms. They are the bulk material's, and lack a thin layer's confinement, though a monolayer's are those of the lone sheet. A crystal's have r²SCAN's shift from spin–orbit coupling, which nothing else has, and a glass's lie in the tails of its bands. Against 10 measured activation energies of H₂'s reaction with dangling bonds and of the H's loss, with zero-point terms, HSE06 was 0.35 eV off on average (16% of their size). That missed our marks, but beat predicting no change between like cases. The others' mean misses were: HISS 0.36 eV (17%), r²SCAN 0.39 eV (18%). At the Si and Ge of a channel, its barriers counted from H₂ in the gas were on average 0.33 eV too low (21%), and its energies to free an H atom 0.48 eV too high (18%). Some of the measured barriers count from H₂ dissolved in the oxide, which could move that first error by 0.1 eV (6%) either way. Those are all in Si, SiGe, SiC or SiO₂, and no other material's, passivant's or step's energy was checked. r²SCAN's anharmonic X–H stretches were on average 2.6% from 12 measured ones, some of them on free surfaces. That failed our check, as it did no better between like cases than predicting no change. Against 10 measured levels of dangling bonds at Si and SiC under SiO₂, HSE06 was 0.58 eV off on average (28% of the gap). That failed our check, as it did no better between like cases than predicting no change. On Si its +1/0 levels were on average 0.31 eV too low (28%), and its 0/−1 levels 0.13 eV too high (12%). On SiC those of a C adatom over a second-layer C, which may not be the measured centre, were 2.01 eV too high (62%). On the hollow site, which was tried afterwards, its +1/0 level was 0.43 eV too low (13%), and its 0/−1 level 0.92 eV too high (28%). Against 46 measured levels of main-group defects in bulk crystals, placed in the middle of such stacks' channels, HSE06 gave a value for 43, and was 0.13 eV off on average (7% of the gap). That missed our marks, but beat predicting no change between like cases. Against 24 measured levels of transition metals placed likewise, HSE06 was 0.18 eV off on average (13% of the gap). That passed our check. Against 9 measured levels in insulators, which are less surely assigned, HSE06 gave a value for 7, and was 0.54 eV off on average (8% of the insulator's calculated gap), mostly too low. That missed our marks, but beat predicting no change between like cases. Against 36 measured valence offsets at insulators, HSE06 was 0.73 eV off on average (36% of their size), mostly too low. That missed our marks, but beat predicting no change between like cases. HSE06's isotropic hyperfine couplings were a median of 22% from 9 measured ones. That missed our marks, but beat predicting no change between like cases. For Si₃N₄ on the polar faces of GaN, the HSE06 barrier for holes from amorphous Si₃N₄ into GaN, at its (0001) face, is 0.10 eV (23%) over the median of 4 laboratories' measurements, which span 1.6 eV. For Si₃N₄ on the polar faces of GaN, the HSE06 barrier for holes from GaN into amorphous Si₃N₄, at its (000-1) face, is 0.51 eV (11% of the latter layer's calculated gap) under the median of 2 laboratories' measurements. At the nitride's K centre (a dangling bond on Si with three N behind it), HSE06 had the neutral's spin on that Si, as measured, at 6 of 6 sites, and the measured negative U at 2 of 6 sites (with no value at 1). The mean of its two levels was 1.22 eV too low (27% of the gap). This is no independent check. "}, {"for": ["25%: a vacancy of N, with Al₀.₂₅Ga₀.₇₅N"], "about": "Plane-wave PAW DFT, with waves that fade out about a cutoff of 510 eV and end at 561, the one k-point (¼, ¼, ¼) and 0.01 eV of Gaussian smearing. The meta-GGA r²SCAN and the screened hybrid HSE06 each relaxed all the atoms, at a fixed lattice. The learned potential PET-MAD proposed the forms. Each defect is in its lowest held charge, and a group such as OH is whole unless a note says otherwise. A layer's band edges are calculated apart, in the same functional on a k-mesh, and lined up by the potential at its inner atoms. They are the bulk material's, and lack a thin layer's confinement, though a monolayer's are those of the lone sheet. A crystal's have r²SCAN's shift from spin–orbit coupling, which nothing else has, and a glass's lie in the tails of its bands. Against 10 measured activation energies of H₂'s reaction with dangling bonds and of the H's loss, with zero-point terms, HSE06 was 0.35 eV off on average (16% of their size). That missed our marks, but beat predicting no change between like cases. The others' mean misses were: HISS 0.36 eV (17%), r²SCAN 0.39 eV (18%). At the Si and Ge of a channel, its barriers counted from H₂ in the gas were on average 0.33 eV too low (21%), and its energies to free an H atom 0.48 eV too high (18%). Some of the measured barriers count from H₂ dissolved in the oxide, which could move that first error by 0.1 eV (6%) either way. Those are all in Si, SiGe, SiC or SiO₂, and no other material's, passivant's or step's energy was checked. r²SCAN's anharmonic X–H stretches were on average 2.6% from 12 measured ones, some of them on free surfaces. That failed our check, as it did no better between like cases than predicting no change. Against 10 measured levels of dangling bonds at Si and SiC under SiO₂, HSE06 was 0.58 eV off on average (28% of the gap). That failed our check, as it did no better between like cases than predicting no change. On Si its +1/0 levels were on average 0.31 eV too low (28%), and its 0/−1 levels 0.13 eV too high (12%). On SiC those of a C adatom over a second-layer C, which may not be the measured centre, were 2.01 eV too high (62%). On the hollow site, which was tried afterwards, its +1/0 level was 0.43 eV too low (13%), and its 0/−1 level 0.92 eV too high (28%). Against 46 measured levels of main-group defects in bulk crystals, placed in the middle of such stacks' channels, HSE06 gave a value for 43, and was 0.13 eV off on average (7% of the gap). That missed our marks, but beat predicting no change between like cases. Against 24 measured levels of transition metals placed likewise, HSE06 was 0.18 eV off on average (13% of the gap). That passed our check. Against 9 measured levels in insulators, which are less surely assigned, HSE06 gave a value for 7, and was 0.54 eV off on average (8% of the insulator's calculated gap), mostly too low. That missed our marks, but beat predicting no change between like cases. Against 36 measured valence offsets at insulators, HSE06 was 0.73 eV off on average (36% of their size), mostly too low. That missed our marks, but beat predicting no change between like cases. HSE06's isotropic hyperfine couplings were a median of 22% from 9 measured ones. That missed our marks, but beat predicting no change between like cases. For Si₃N₄ on the polar faces of Al₀.₂₅Ga₀.₇₅N, the HSE06 barrier for holes from Al₀.₂₅Ga₀.₇₅N into amorphous Si₃N₄, at its (0001) face, is 0.83 eV (19% of the latter layer's calculated gap) under one laboratory's measurement. For Si₃N₄ on the polar faces of Al₀.₂₅Ga₀.₇₅N, the HSE06 barrier for electrons from Al₀.₂₅Ga₀.₇₅N into amorphous Si₃N₄, at its (0001) face, is 0.70 eV (94%) over one laboratory's measurement. At the nitride's K centre (a dangling bond on Si with three N behind it), HSE06 had the neutral's spin on that Si, as measured, at 6 of 6 sites, and the measured negative U at 2 of 6 sites (with no value at 1). The mean of its two levels was 1.22 eV too low (27% of the gap). This is no independent check. "}], "members": [{"member": "0%: a vacancy of N, with GaN", "note": "In HSE06 these two charges are never the lowest together. In HSE06's charge +3 the passivant has left the vacancy's neighbours, and bonds only to N253 and N284. That charge's energies and levels are those of the open vacancy with the passivant beside it. In HSE06's charge +2 the passivant has left the vacancy's neighbours, and bonds only to N253 and N284. That charge's energies and levels are those of the open vacancy with the passivant beside it. With the passivant: In HSE06 these atoms have left their sites in the clean stack, by up to 1.5 Å: in charge +1, Si225. The energies and levels of such a charge include that rearrangement. With the passivant: In HSE06's charge −1 one of the stack's own H atoms has left its bond (N155–H156), which makes another defect. Its energy and levels include that reaction.", "HSE06": 1.8, "HISS": 2.28, "TASK": 1.3, "r²SCAN": 1.09}, {"member": "25%: a vacancy of N, with Al₀.₂₅Ga₀.₇₅N", "note": "In HSE06 these two charges are never the lowest together. Bare: In HSE06 these atoms have left their sites in the clean stack, by up to 1.5 Å: in charge 0 and −1, Si225. The energies and levels of such a charge include that rearrangement. Bare: In charge −1 the atoms ended in different forms in HSE06 and r²SCAN, so part of their difference is one of structure. With the passivant: In HSE06 these atoms have left their sites in the clean stack, by up to 1.5 Å: in charge +1, Si225. The energies and levels of such a charge include that rearrangement. With the passivant: In charge +3 and −1 the atoms ended in different forms in HSE06 and r²SCAN, so part of their difference is one of structure.", "HSE06": 2.25, "HISS": 2.83, "TASK": 1.91, "r²SCAN": 1.48}], "agreement": {"margin": 0.05, "HISS against HSE06": {"on_each_member's_sign": {"agree": 2, "disagree": 0}, "on_each_pair's_order": {"agree": 1, "disagree": 0}, "mean_difference": 0.53, "mean_absolute_difference_as_percent_of_the_mean_size": 26.2, "mean_absolute_difference_in_changes_between_members_as_percent_of_their_mean_size": 22.2}, "TASK against HSE06": {"on_each_member's_sign": {"agree": 2, "disagree": 0}, "on_each_pair's_order": {"agree": 1, "disagree": 0}, "mean_difference": -0.42, "mean_absolute_difference_as_percent_of_the_mean_size": 20.7, "mean_absolute_difference_in_changes_between_members_as_percent_of_their_mean_size": 35.6}, "r²SCAN against HSE06": {"on_each_member's_sign": {"agree": 2, "disagree": 0}, "on_each_pair's_order": {"agree": 1, "disagree": 0}, "mean_absolute_difference_as_percent_of_the_mean_size": 36.5, "mean_absolute_difference_in_changes_between_members_as_percent_of_their_mean_size": 13.3}}}, {"quantity": "the level +3/+1 with the passivant, in eV over the valence edge of the material that each member names", "methods_and_checks": [{"for": ["0%: a vacancy of N, with GaN"], "about": "Plane-wave PAW DFT, with waves that fade out about a cutoff of 510 eV and end at 561, the one k-point (¼, ¼, ¼) and 0.01 eV of Gaussian smearing. The meta-GGA r²SCAN and the screened hybrid HSE06 each relaxed all the atoms, at a fixed lattice. The learned potential PET-MAD proposed the forms. Each defect is in its lowest held charge, and a group such as OH is whole unless a note says otherwise. A layer's band edges are calculated apart, in the same functional on a k-mesh, and lined up by the potential at its inner atoms. They are the bulk material's, and lack a thin layer's confinement, though a monolayer's are those of the lone sheet. A crystal's have r²SCAN's shift from spin–orbit coupling, which nothing else has, and a glass's lie in the tails of its bands. Against 10 measured activation energies of H₂'s reaction with dangling bonds and of the H's loss, with zero-point terms, HSE06 was 0.35 eV off on average (16% of their size). That missed our marks, but beat predicting no change between like cases. The others' mean misses were: HISS 0.36 eV (17%), r²SCAN 0.39 eV (18%). At the Si and Ge of a channel, its barriers counted from H₂ in the gas were on average 0.33 eV too low (21%), and its energies to free an H atom 0.48 eV too high (18%). Some of the measured barriers count from H₂ dissolved in the oxide, which could move that first error by 0.1 eV (6%) either way. Those are all in Si, SiGe, SiC or SiO₂, and no other material's, passivant's or step's energy was checked. r²SCAN's anharmonic X–H stretches were on average 2.6% from 12 measured ones, some of them on free surfaces. That failed our check, as it did no better between like cases than predicting no change. Against 10 measured levels of dangling bonds at Si and SiC under SiO₂, HSE06 was 0.58 eV off on average (28% of the gap). That failed our check, as it did no better between like cases than predicting no change. On Si its +1/0 levels were on average 0.31 eV too low (28%), and its 0/−1 levels 0.13 eV too high (12%). On SiC those of a C adatom over a second-layer C, which may not be the measured centre, were 2.01 eV too high (62%). On the hollow site, which was tried afterwards, its +1/0 level was 0.43 eV too low (13%), and its 0/−1 level 0.92 eV too high (28%). Against 46 measured levels of main-group defects in bulk crystals, placed in the middle of such stacks' channels, HSE06 gave a value for 43, and was 0.13 eV off on average (7% of the gap). That missed our marks, but beat predicting no change between like cases. Against 24 measured levels of transition metals placed likewise, HSE06 was 0.18 eV off on average (13% of the gap). That passed our check. Against 9 measured levels in insulators, which are less surely assigned, HSE06 gave a value for 7, and was 0.54 eV off on average (8% of the insulator's calculated gap), mostly too low. That missed our marks, but beat predicting no change between like cases. Against 36 measured valence offsets at insulators, HSE06 was 0.73 eV off on average (36% of their size), mostly too low. That missed our marks, but beat predicting no change between like cases. HSE06's isotropic hyperfine couplings were a median of 22% from 9 measured ones. That missed our marks, but beat predicting no change between like cases. For Si₃N₄ on the polar faces of GaN, the HSE06 barrier for holes from amorphous Si₃N₄ into GaN, at its (0001) face, is 0.10 eV (23%) over the median of 4 laboratories' measurements, which span 1.6 eV. For Si₃N₄ on the polar faces of GaN, the HSE06 barrier for holes from GaN into amorphous Si₃N₄, at its (000-1) face, is 0.51 eV (11% of the latter layer's calculated gap) under the median of 2 laboratories' measurements. At the nitride's K centre (a dangling bond on Si with three N behind it), HSE06 had the neutral's spin on that Si, as measured, at 6 of 6 sites, and the measured negative U at 2 of 6 sites (with no value at 1). The mean of its two levels was 1.22 eV too low (27% of the gap). This is no independent check. "}, {"for": ["25%: a vacancy of N, with Al₀.₂₅Ga₀.₇₅N"], "about": "Plane-wave PAW DFT, with waves that fade out about a cutoff of 510 eV and end at 561, the one k-point (¼, ¼, ¼) and 0.01 eV of Gaussian smearing. The meta-GGA r²SCAN and the screened hybrid HSE06 each relaxed all the atoms, at a fixed lattice. The learned potential PET-MAD proposed the forms. Each defect is in its lowest held charge, and a group such as OH is whole unless a note says otherwise. A layer's band edges are calculated apart, in the same functional on a k-mesh, and lined up by the potential at its inner atoms. They are the bulk material's, and lack a thin layer's confinement, though a monolayer's are those of the lone sheet. A crystal's have r²SCAN's shift from spin–orbit coupling, which nothing else has, and a glass's lie in the tails of its bands. Against 10 measured activation energies of H₂'s reaction with dangling bonds and of the H's loss, with zero-point terms, HSE06 was 0.35 eV off on average (16% of their size). That missed our marks, but beat predicting no change between like cases. The others' mean misses were: HISS 0.36 eV (17%), r²SCAN 0.39 eV (18%). At the Si and Ge of a channel, its barriers counted from H₂ in the gas were on average 0.33 eV too low (21%), and its energies to free an H atom 0.48 eV too high (18%). Some of the measured barriers count from H₂ dissolved in the oxide, which could move that first error by 0.1 eV (6%) either way. Those are all in Si, SiGe, SiC or SiO₂, and no other material's, passivant's or step's energy was checked. r²SCAN's anharmonic X–H stretches were on average 2.6% from 12 measured ones, some of them on free surfaces. That failed our check, as it did no better between like cases than predicting no change. Against 10 measured levels of dangling bonds at Si and SiC under SiO₂, HSE06 was 0.58 eV off on average (28% of the gap). That failed our check, as it did no better between like cases than predicting no change. On Si its +1/0 levels were on average 0.31 eV too low (28%), and its 0/−1 levels 0.13 eV too high (12%). On SiC those of a C adatom over a second-layer C, which may not be the measured centre, were 2.01 eV too high (62%). On the hollow site, which was tried afterwards, its +1/0 level was 0.43 eV too low (13%), and its 0/−1 level 0.92 eV too high (28%). Against 46 measured levels of main-group defects in bulk crystals, placed in the middle of such stacks' channels, HSE06 gave a value for 43, and was 0.13 eV off on average (7% of the gap). That missed our marks, but beat predicting no change between like cases. Against 24 measured levels of transition metals placed likewise, HSE06 was 0.18 eV off on average (13% of the gap). That passed our check. Against 9 measured levels in insulators, which are less surely assigned, HSE06 gave a value for 7, and was 0.54 eV off on average (8% of the insulator's calculated gap), mostly too low. That missed our marks, but beat predicting no change between like cases. Against 36 measured valence offsets at insulators, HSE06 was 0.73 eV off on average (36% of their size), mostly too low. That missed our marks, but beat predicting no change between like cases. HSE06's isotropic hyperfine couplings were a median of 22% from 9 measured ones. That missed our marks, but beat predicting no change between like cases. For Si₃N₄ on the polar faces of Al₀.₂₅Ga₀.₇₅N, the HSE06 barrier for holes from Al₀.₂₅Ga₀.₇₅N into amorphous Si₃N₄, at its (0001) face, is 0.83 eV (19% of the latter layer's calculated gap) under one laboratory's measurement. For Si₃N₄ on the polar faces of Al₀.₂₅Ga₀.₇₅N, the HSE06 barrier for electrons from Al₀.₂₅Ga₀.₇₅N into amorphous Si₃N₄, at its (0001) face, is 0.70 eV (94%) over one laboratory's measurement. At the nitride's K centre (a dangling bond on Si with three N behind it), HSE06 had the neutral's spin on that Si, as measured, at 6 of 6 sites, and the measured negative U at 2 of 6 sites (with no value at 1). The mean of its two levels was 1.22 eV too low (27% of the gap). This is no independent check. "}], "members": [{"member": "0%: a vacancy of N, with GaN", "note": "In HSE06's charge +3 the passivant has left the vacancy's neighbours, and bonds only to N253 and N284. That charge's energies and levels are those of the open vacancy with the passivant beside it. In HSE06's charge +2 the passivant has left the vacancy's neighbours, and bonds only to N253 and N284. That charge's energies and levels are those of the open vacancy with the passivant beside it. With the passivant: In HSE06 these atoms have left their sites in the clean stack, by up to 1.5 Å: in charge +1, Si225. The energies and levels of such a charge include that rearrangement. With the passivant: In HSE06's charge −1 one of the stack's own H atoms has left its bond (N155–H156), which makes another defect. Its energy and levels include that reaction.", "HSE06": 1.27, "HISS": 1.59, "TASK": 0.75, "r²SCAN": 0.71}, {"member": "25%: a vacancy of N, with Al₀.₂₅Ga₀.₇₅N", "note": "Bare: In HSE06 these atoms have left their sites in the clean stack, by up to 1.5 Å: in charge 0 and −1, Si225. The energies and levels of such a charge include that rearrangement. Bare: In charge −1 the atoms ended in different forms in HSE06 and r²SCAN, so part of their difference is one of structure. With the passivant: In HSE06 these atoms have left their sites in the clean stack, by up to 1.5 Å: in charge +1, Si225. The energies and levels of such a charge include that rearrangement. With the passivant: In charge +3 and −1 the atoms ended in different forms in HSE06 and r²SCAN, so part of their difference is one of structure.", "HSE06": 1.46, "HISS": 1.93, "TASK": 1.16, "r²SCAN": 0.91}], "agreement": {"margin": 0.05, "HISS against HSE06": {"on_each_member's_sign": {"agree": 2, "disagree": 0}, "on_each_pair's_order": {"agree": 1, "disagree": 0}, "mean_difference": 0.395, "mean_absolute_difference_as_percent_of_the_mean_size": 28.9, "mean_absolute_difference_in_changes_between_members_as_percent_of_their_mean_size": 78.9}, "TASK against HSE06": {"on_each_member's_sign": {"agree": 2, "disagree": 0}, "on_each_pair's_order": {"agree": 1, "disagree": 0}, "mean_difference": -0.41, "mean_absolute_difference_as_percent_of_the_mean_size": 30.0, "mean_absolute_difference_in_changes_between_members_as_percent_of_their_mean_size": 115.8}, "r²SCAN against HSE06": {"on_each_member's_sign": {"agree": 2, "disagree": 0}, "on_each_pair's_order": {"agree": 1, "disagree": 0}, "mean_difference": -0.555, "mean_absolute_difference_as_percent_of_the_mean_size": 40.7, "mean_absolute_difference_in_changes_between_members_as_percent_of_their_mean_size": 5.3}}}, {"quantity": "the level +2/+1 with the passivant, in eV over the valence edge of the material that each member names", "methods_and_checks": [{"for": ["0%: a vacancy of N, with GaN"], "about": "Plane-wave PAW DFT, with waves that fade out about a cutoff of 510 eV and end at 561, the one k-point (¼, ¼, ¼) and 0.01 eV of Gaussian smearing. The meta-GGA r²SCAN and the screened hybrid HSE06 each relaxed all the atoms, at a fixed lattice. The learned potential PET-MAD proposed the forms. Each defect is in its lowest held charge, and a group such as OH is whole unless a note says otherwise. A layer's band edges are calculated apart, in the same functional on a k-mesh, and lined up by the potential at its inner atoms. They are the bulk material's, and lack a thin layer's confinement, though a monolayer's are those of the lone sheet. A crystal's have r²SCAN's shift from spin–orbit coupling, which nothing else has, and a glass's lie in the tails of its bands. Against 10 measured activation energies of H₂'s reaction with dangling bonds and of the H's loss, with zero-point terms, HSE06 was 0.35 eV off on average (16% of their size). That missed our marks, but beat predicting no change between like cases. The others' mean misses were: HISS 0.36 eV (17%), r²SCAN 0.39 eV (18%). At the Si and Ge of a channel, its barriers counted from H₂ in the gas were on average 0.33 eV too low (21%), and its energies to free an H atom 0.48 eV too high (18%). Some of the measured barriers count from H₂ dissolved in the oxide, which could move that first error by 0.1 eV (6%) either way. Those are all in Si, SiGe, SiC or SiO₂, and no other material's, passivant's or step's energy was checked. r²SCAN's anharmonic X–H stretches were on average 2.6% from 12 measured ones, some of them on free surfaces. That failed our check, as it did no better between like cases than predicting no change. Against 10 measured levels of dangling bonds at Si and SiC under SiO₂, HSE06 was 0.58 eV off on average (28% of the gap). That failed our check, as it did no better between like cases than predicting no change. On Si its +1/0 levels were on average 0.31 eV too low (28%), and its 0/−1 levels 0.13 eV too high (12%). On SiC those of a C adatom over a second-layer C, which may not be the measured centre, were 2.01 eV too high (62%). On the hollow site, which was tried afterwards, its +1/0 level was 0.43 eV too low (13%), and its 0/−1 level 0.92 eV too high (28%). Against 46 measured levels of main-group defects in bulk crystals, placed in the middle of such stacks' channels, HSE06 gave a value for 43, and was 0.13 eV off on average (7% of the gap). That missed our marks, but beat predicting no change between like cases. Against 24 measured levels of transition metals placed likewise, HSE06 was 0.18 eV off on average (13% of the gap). That passed our check. Against 9 measured levels in insulators, which are less surely assigned, HSE06 gave a value for 7, and was 0.54 eV off on average (8% of the insulator's calculated gap), mostly too low. That missed our marks, but beat predicting no change between like cases. Against 36 measured valence offsets at insulators, HSE06 was 0.73 eV off on average (36% of their size), mostly too low. That missed our marks, but beat predicting no change between like cases. HSE06's isotropic hyperfine couplings were a median of 22% from 9 measured ones. That missed our marks, but beat predicting no change between like cases. For Si₃N₄ on the polar faces of GaN, the HSE06 barrier for holes from amorphous Si₃N₄ into GaN, at its (0001) face, is 0.10 eV (23%) over the median of 4 laboratories' measurements, which span 1.6 eV. For Si₃N₄ on the polar faces of GaN, the HSE06 barrier for holes from GaN into amorphous Si₃N₄, at its (000-1) face, is 0.51 eV (11% of the latter layer's calculated gap) under the median of 2 laboratories' measurements. At the nitride's K centre (a dangling bond on Si with three N behind it), HSE06 had the neutral's spin on that Si, as measured, at 6 of 6 sites, and the measured negative U at 2 of 6 sites (with no value at 1). The mean of its two levels was 1.22 eV too low (27% of the gap). This is no independent check. "}, {"for": ["25%: a vacancy of N, with Al₀.₂₅Ga₀.₇₅N"], "about": "Plane-wave PAW DFT, with waves that fade out about a cutoff of 510 eV and end at 561, the one k-point (¼, ¼, ¼) and 0.01 eV of Gaussian smearing. The meta-GGA r²SCAN and the screened hybrid HSE06 each relaxed all the atoms, at a fixed lattice. The learned potential PET-MAD proposed the forms. Each defect is in its lowest held charge, and a group such as OH is whole unless a note says otherwise. A layer's band edges are calculated apart, in the same functional on a k-mesh, and lined up by the potential at its inner atoms. They are the bulk material's, and lack a thin layer's confinement, though a monolayer's are those of the lone sheet. A crystal's have r²SCAN's shift from spin–orbit coupling, which nothing else has, and a glass's lie in the tails of its bands. Against 10 measured activation energies of H₂'s reaction with dangling bonds and of the H's loss, with zero-point terms, HSE06 was 0.35 eV off on average (16% of their size). That missed our marks, but beat predicting no change between like cases. The others' mean misses were: HISS 0.36 eV (17%), r²SCAN 0.39 eV (18%). At the Si and Ge of a channel, its barriers counted from H₂ in the gas were on average 0.33 eV too low (21%), and its energies to free an H atom 0.48 eV too high (18%). Some of the measured barriers count from H₂ dissolved in the oxide, which could move that first error by 0.1 eV (6%) either way. Those are all in Si, SiGe, SiC or SiO₂, and no other material's, passivant's or step's energy was checked. r²SCAN's anharmonic X–H stretches were on average 2.6% from 12 measured ones, some of them on free surfaces. That failed our check, as it did no better between like cases than predicting no change. Against 10 measured levels of dangling bonds at Si and SiC under SiO₂, HSE06 was 0.58 eV off on average (28% of the gap). That failed our check, as it did no better between like cases than predicting no change. On Si its +1/0 levels were on average 0.31 eV too low (28%), and its 0/−1 levels 0.13 eV too high (12%). On SiC those of a C adatom over a second-layer C, which may not be the measured centre, were 2.01 eV too high (62%). On the hollow site, which was tried afterwards, its +1/0 level was 0.43 eV too low (13%), and its 0/−1 level 0.92 eV too high (28%). Against 46 measured levels of main-group defects in bulk crystals, placed in the middle of such stacks' channels, HSE06 gave a value for 43, and was 0.13 eV off on average (7% of the gap). That missed our marks, but beat predicting no change between like cases. Against 24 measured levels of transition metals placed likewise, HSE06 was 0.18 eV off on average (13% of the gap). That passed our check. Against 9 measured levels in insulators, which are less surely assigned, HSE06 gave a value for 7, and was 0.54 eV off on average (8% of the insulator's calculated gap), mostly too low. That missed our marks, but beat predicting no change between like cases. Against 36 measured valence offsets at insulators, HSE06 was 0.73 eV off on average (36% of their size), mostly too low. That missed our marks, but beat predicting no change between like cases. HSE06's isotropic hyperfine couplings were a median of 22% from 9 measured ones. That missed our marks, but beat predicting no change between like cases. For Si₃N₄ on the polar faces of Al₀.₂₅Ga₀.₇₅N, the HSE06 barrier for holes from Al₀.₂₅Ga₀.₇₅N into amorphous Si₃N₄, at its (0001) face, is 0.83 eV (19% of the latter layer's calculated gap) under one laboratory's measurement. For Si₃N₄ on the polar faces of Al₀.₂₅Ga₀.₇₅N, the HSE06 barrier for electrons from Al₀.₂₅Ga₀.₇₅N into amorphous Si₃N₄, at its (0001) face, is 0.70 eV (94%) over one laboratory's measurement. At the nitride's K centre (a dangling bond on Si with three N behind it), HSE06 had the neutral's spin on that Si, as measured, at 6 of 6 sites, and the measured negative U at 2 of 6 sites (with no value at 1). The mean of its two levels was 1.22 eV too low (27% of the gap). This is no independent check. "}], "members": [{"member": "0%: a vacancy of N, with GaN", "note": "In HSE06 these two charges are never the lowest together. In HSE06's charge +3 the passivant has left the vacancy's neighbours, and bonds only to N253 and N284. That charge's energies and levels are those of the open vacancy with the passivant beside it. In HSE06's charge +2 the passivant has left the vacancy's neighbours, and bonds only to N253 and N284. That charge's energies and levels are those of the open vacancy with the passivant beside it. With the passivant: In HSE06 these atoms have left their sites in the clean stack, by up to 1.5 Å: in charge +1, Si225. The energies and levels of such a charge include that rearrangement. With the passivant: In HSE06's charge −1 one of the stack's own H atoms has left its bond (N155–H156), which makes another defect. Its energy and levels include that reaction.", "HSE06": 0.75, "HISS": 0.89, "TASK": 0.2, "r²SCAN": 0.34}, {"member": "25%: a vacancy of N, with Al₀.₂₅Ga₀.₇₅N", "note": "In HSE06 these two charges are never the lowest together. Bare: In HSE06 these atoms have left their sites in the clean stack, by up to 1.5 Å: in charge 0 and −1, Si225. The energies and levels of such a charge include that rearrangement. Bare: In charge −1 the atoms ended in different forms in HSE06 and r²SCAN, so part of their difference is one of structure. With the passivant: In HSE06 these atoms have left their sites in the clean stack, by up to 1.5 Å: in charge +1, Si225. The energies and levels of such a charge include that rearrangement. With the passivant: In charge +3 and −1 the atoms ended in different forms in HSE06 and r²SCAN, so part of their difference is one of structure.", "HSE06": 0.68, "HISS": 1.02, "TASK": 0.41, "r²SCAN": 0.33}], "agreement": {"margin": 0.05, "HISS against HSE06": {"on_each_member's_sign": {"agree": 2, "disagree": 0}, "on_each_pair's_order": {"agree": 0, "disagree": 1}, "mean_difference": 0.24, "mean_absolute_difference_as_percent_of_the_mean_size": 33.6, "mean_absolute_difference_in_changes_between_members_as_percent_of_their_mean_size": 285.7}, "TASK against HSE06": {"on_each_member's_sign": {"agree": 2, "disagree": 0}, "on_each_pair's_order": {"agree": 0, "disagree": 1}, "mean_difference": -0.41, "mean_absolute_difference_as_percent_of_the_mean_size": 57.3, "mean_absolute_difference_in_changes_between_members_as_percent_of_their_mean_size": 400.0}, "r²SCAN against HSE06": {"on_each_member's_sign": {"agree": 2, "disagree": 0}, "on_each_pair's_order": {"agree": 0, "disagree": 0, "too_close_to_tell": 1}, "mean_difference": -0.38, "mean_absolute_difference_as_percent_of_the_mean_size": 53.1, "mean_absolute_difference_in_changes_between_members_as_percent_of_their_mean_size": 85.7}}}, {"quantity": "the level +1/0 with the passivant, in eV over the valence edge of the material that each member names", "methods_and_checks": [{"for": ["0%: a vacancy of N, with GaN"], "about": "Plane-wave PAW DFT, with waves that fade out about a cutoff of 510 eV and end at 561, the one k-point (¼, ¼, ¼) and 0.01 eV of Gaussian smearing. The meta-GGA r²SCAN and the screened hybrid HSE06 each relaxed all the atoms, at a fixed lattice. The learned potential PET-MAD proposed the forms. Each defect is in its lowest held charge, and a group such as OH is whole unless a note says otherwise. A layer's band edges are calculated apart, in the same functional on a k-mesh, and lined up by the potential at its inner atoms. They are the bulk material's, and lack a thin layer's confinement, though a monolayer's are those of the lone sheet. A crystal's have r²SCAN's shift from spin–orbit coupling, which nothing else has, and a glass's lie in the tails of its bands. Against 10 measured activation energies of H₂'s reaction with dangling bonds and of the H's loss, with zero-point terms, HSE06 was 0.35 eV off on average (16% of their size). That missed our marks, but beat predicting no change between like cases. The others' mean misses were: HISS 0.36 eV (17%), r²SCAN 0.39 eV (18%). At the Si and Ge of a channel, its barriers counted from H₂ in the gas were on average 0.33 eV too low (21%), and its energies to free an H atom 0.48 eV too high (18%). Some of the measured barriers count from H₂ dissolved in the oxide, which could move that first error by 0.1 eV (6%) either way. Those are all in Si, SiGe, SiC or SiO₂, and no other material's, passivant's or step's energy was checked. r²SCAN's anharmonic X–H stretches were on average 2.6% from 12 measured ones, some of them on free surfaces. That failed our check, as it did no better between like cases than predicting no change. Against 10 measured levels of dangling bonds at Si and SiC under SiO₂, HSE06 was 0.58 eV off on average (28% of the gap). That failed our check, as it did no better between like cases than predicting no change. On Si its +1/0 levels were on average 0.31 eV too low (28%), and its 0/−1 levels 0.13 eV too high (12%). On SiC those of a C adatom over a second-layer C, which may not be the measured centre, were 2.01 eV too high (62%). On the hollow site, which was tried afterwards, its +1/0 level was 0.43 eV too low (13%), and its 0/−1 level 0.92 eV too high (28%). Against 46 measured levels of main-group defects in bulk crystals, placed in the middle of such stacks' channels, HSE06 gave a value for 43, and was 0.13 eV off on average (7% of the gap). That missed our marks, but beat predicting no change between like cases. Against 24 measured levels of transition metals placed likewise, HSE06 was 0.18 eV off on average (13% of the gap). That passed our check. Against 9 measured levels in insulators, which are less surely assigned, HSE06 gave a value for 7, and was 0.54 eV off on average (8% of the insulator's calculated gap), mostly too low. That missed our marks, but beat predicting no change between like cases. Against 36 measured valence offsets at insulators, HSE06 was 0.73 eV off on average (36% of their size), mostly too low. That missed our marks, but beat predicting no change between like cases. HSE06's isotropic hyperfine couplings were a median of 22% from 9 measured ones. That missed our marks, but beat predicting no change between like cases. For Si₃N₄ on the polar faces of GaN, the HSE06 barrier for holes from amorphous Si₃N₄ into GaN, at its (0001) face, is 0.10 eV (23%) over the median of 4 laboratories' measurements, which span 1.6 eV. For Si₃N₄ on the polar faces of GaN, the HSE06 barrier for holes from GaN into amorphous Si₃N₄, at its (000-1) face, is 0.51 eV (11% of the latter layer's calculated gap) under the median of 2 laboratories' measurements. At the nitride's K centre (a dangling bond on Si with three N behind it), HSE06 had the neutral's spin on that Si, as measured, at 6 of 6 sites, and the measured negative U at 2 of 6 sites (with no value at 1). The mean of its two levels was 1.22 eV too low (27% of the gap). This is no independent check. "}, {"for": ["25%: a vacancy of N, with Al₀.₂₅Ga₀.₇₅N"], "about": "Plane-wave PAW DFT, with waves that fade out about a cutoff of 510 eV and end at 561, the one k-point (¼, ¼, ¼) and 0.01 eV of Gaussian smearing. The meta-GGA r²SCAN and the screened hybrid HSE06 each relaxed all the atoms, at a fixed lattice. The learned potential PET-MAD proposed the forms. Each defect is in its lowest held charge, and a group such as OH is whole unless a note says otherwise. A layer's band edges are calculated apart, in the same functional on a k-mesh, and lined up by the potential at its inner atoms. They are the bulk material's, and lack a thin layer's confinement, though a monolayer's are those of the lone sheet. A crystal's have r²SCAN's shift from spin–orbit coupling, which nothing else has, and a glass's lie in the tails of its bands. Against 10 measured activation energies of H₂'s reaction with dangling bonds and of the H's loss, with zero-point terms, HSE06 was 0.35 eV off on average (16% of their size). That missed our marks, but beat predicting no change between like cases. The others' mean misses were: HISS 0.36 eV (17%), r²SCAN 0.39 eV (18%). At the Si and Ge of a channel, its barriers counted from H₂ in the gas were on average 0.33 eV too low (21%), and its energies to free an H atom 0.48 eV too high (18%). Some of the measured barriers count from H₂ dissolved in the oxide, which could move that first error by 0.1 eV (6%) either way. Those are all in Si, SiGe, SiC or SiO₂, and no other material's, passivant's or step's energy was checked. r²SCAN's anharmonic X–H stretches were on average 2.6% from 12 measured ones, some of them on free surfaces. That failed our check, as it did no better between like cases than predicting no change. Against 10 measured levels of dangling bonds at Si and SiC under SiO₂, HSE06 was 0.58 eV off on average (28% of the gap). That failed our check, as it did no better between like cases than predicting no change. On Si its +1/0 levels were on average 0.31 eV too low (28%), and its 0/−1 levels 0.13 eV too high (12%). On SiC those of a C adatom over a second-layer C, which may not be the measured centre, were 2.01 eV too high (62%). On the hollow site, which was tried afterwards, its +1/0 level was 0.43 eV too low (13%), and its 0/−1 level 0.92 eV too high (28%). Against 46 measured levels of main-group defects in bulk crystals, placed in the middle of such stacks' channels, HSE06 gave a value for 43, and was 0.13 eV off on average (7% of the gap). That missed our marks, but beat predicting no change between like cases. Against 24 measured levels of transition metals placed likewise, HSE06 was 0.18 eV off on average (13% of the gap). That passed our check. Against 9 measured levels in insulators, which are less surely assigned, HSE06 gave a value for 7, and was 0.54 eV off on average (8% of the insulator's calculated gap), mostly too low. That missed our marks, but beat predicting no change between like cases. Against 36 measured valence offsets at insulators, HSE06 was 0.73 eV off on average (36% of their size), mostly too low. That missed our marks, but beat predicting no change between like cases. HSE06's isotropic hyperfine couplings were a median of 22% from 9 measured ones. That missed our marks, but beat predicting no change between like cases. For Si₃N₄ on the polar faces of Al₀.₂₅Ga₀.₇₅N, the HSE06 barrier for holes from Al₀.₂₅Ga₀.₇₅N into amorphous Si₃N₄, at its (0001) face, is 0.83 eV (19% of the latter layer's calculated gap) under one laboratory's measurement. For Si₃N₄ on the polar faces of Al₀.₂₅Ga₀.₇₅N, the HSE06 barrier for electrons from Al₀.₂₅Ga₀.₇₅N into amorphous Si₃N₄, at its (0001) face, is 0.70 eV (94%) over one laboratory's measurement. At the nitride's K centre (a dangling bond on Si with three N behind it), HSE06 had the neutral's spin on that Si, as measured, at 6 of 6 sites, and the measured negative U at 2 of 6 sites (with no value at 1). The mean of its two levels was 1.22 eV too low (27% of the gap). This is no independent check. "}], "members": [{"member": "0%: a vacancy of N, with GaN", "note": "In HSE06 these two charges are never the lowest together. In HSE06's charge +3 the passivant has left the vacancy's neighbours, and bonds only to N253 and N284. That charge's energies and levels are those of the open vacancy with the passivant beside it. In HSE06's charge +2 the passivant has left the vacancy's neighbours, and bonds only to N253 and N284. That charge's energies and levels are those of the open vacancy with the passivant beside it. With the passivant: In HSE06 these atoms have left their sites in the clean stack, by up to 1.5 Å: in charge +1, Si225. The energies and levels of such a charge include that rearrangement. With the passivant: In HSE06's charge −1 one of the stack's own H atoms has left its bond (N155–H156), which makes another defect. Its energy and levels include that reaction.", "HSE06": 3.05, "HISS": 3.39, "TASK": 2.4, "r²SCAN": 2.31}, {"member": "25%: a vacancy of N, with Al₀.₂₅Ga₀.₇₅N", "note": "In HSE06 these two charges are never the lowest together. Bare: In HSE06 these atoms have left their sites in the clean stack, by up to 1.5 Å: in charge 0 and −1, Si225. The energies and levels of such a charge include that rearrangement. Bare: In charge −1 the atoms ended in different forms in HSE06 and r²SCAN, so part of their difference is one of structure. With the passivant: In HSE06 these atoms have left their sites in the clean stack, by up to 1.5 Å: in charge +1, Si225. The energies and levels of such a charge include that rearrangement. With the passivant: In charge +3 and −1 the atoms ended in different forms in HSE06 and r²SCAN, so part of their difference is one of structure.", "HSE06": 3.22, "HISS": 3.58, "TASK": 2.58, "r²SCAN": 2.47}], "agreement": {"margin": 0.05, "HISS against HSE06": {"on_each_member's_sign": {"agree": 2, "disagree": 0}, "on_each_pair's_order": {"agree": 1, "disagree": 0}, "mean_difference": 0.35, "mean_absolute_difference_as_percent_of_the_mean_size": 11.2, "mean_absolute_difference_in_changes_between_members_as_percent_of_their_mean_size": 11.8}, "TASK against HSE06": {"on_each_member's_sign": {"agree": 2, "disagree": 0}, "on_each_pair's_order": {"agree": 1, "disagree": 0}, "mean_difference": -0.645, "mean_absolute_difference_as_percent_of_the_mean_size": 20.6, "mean_absolute_difference_in_changes_between_members_as_percent_of_their_mean_size": 5.9}, "r²SCAN against HSE06": {"on_each_member's_sign": {"agree": 2, "disagree": 0}, "on_each_pair's_order": {"agree": 1, "disagree": 0}, "mean_difference": -0.745, "mean_absolute_difference_as_percent_of_the_mean_size": 23.8, "mean_absolute_difference_in_changes_between_members_as_percent_of_their_mean_size": 5.9}}}, {"quantity": "the level +1/−1 with the passivant, in eV over the valence edge of the material that each member names", "methods_and_checks": [{"for": ["0%: a vacancy of N, with GaN"], "about": "Plane-wave PAW DFT, with waves that fade out about a cutoff of 510 eV and end at 561, the one k-point (¼, ¼, ¼) and 0.01 eV of Gaussian smearing. The meta-GGA r²SCAN and the screened hybrid HSE06 each relaxed all the atoms, at a fixed lattice. The learned potential PET-MAD proposed the forms. Each defect is in its lowest held charge, and a group such as OH is whole unless a note says otherwise. A layer's band edges are calculated apart, in the same functional on a k-mesh, and lined up by the potential at its inner atoms. They are the bulk material's, and lack a thin layer's confinement, though a monolayer's are those of the lone sheet. A crystal's have r²SCAN's shift from spin–orbit coupling, which nothing else has, and a glass's lie in the tails of its bands. Against 10 measured activation energies of H₂'s reaction with dangling bonds and of the H's loss, with zero-point terms, HSE06 was 0.35 eV off on average (16% of their size). That missed our marks, but beat predicting no change between like cases. The others' mean misses were: HISS 0.36 eV (17%), r²SCAN 0.39 eV (18%). At the Si and Ge of a channel, its barriers counted from H₂ in the gas were on average 0.33 eV too low (21%), and its energies to free an H atom 0.48 eV too high (18%). Some of the measured barriers count from H₂ dissolved in the oxide, which could move that first error by 0.1 eV (6%) either way. Those are all in Si, SiGe, SiC or SiO₂, and no other material's, passivant's or step's energy was checked. r²SCAN's anharmonic X–H stretches were on average 2.6% from 12 measured ones, some of them on free surfaces. That failed our check, as it did no better between like cases than predicting no change. Against 10 measured levels of dangling bonds at Si and SiC under SiO₂, HSE06 was 0.58 eV off on average (28% of the gap). That failed our check, as it did no better between like cases than predicting no change. On Si its +1/0 levels were on average 0.31 eV too low (28%), and its 0/−1 levels 0.13 eV too high (12%). On SiC those of a C adatom over a second-layer C, which may not be the measured centre, were 2.01 eV too high (62%). On the hollow site, which was tried afterwards, its +1/0 level was 0.43 eV too low (13%), and its 0/−1 level 0.92 eV too high (28%). Against 46 measured levels of main-group defects in bulk crystals, placed in the middle of such stacks' channels, HSE06 gave a value for 43, and was 0.13 eV off on average (7% of the gap). That missed our marks, but beat predicting no change between like cases. Against 24 measured levels of transition metals placed likewise, HSE06 was 0.18 eV off on average (13% of the gap). That passed our check. Against 9 measured levels in insulators, which are less surely assigned, HSE06 gave a value for 7, and was 0.54 eV off on average (8% of the insulator's calculated gap), mostly too low. That missed our marks, but beat predicting no change between like cases. Against 36 measured valence offsets at insulators, HSE06 was 0.73 eV off on average (36% of their size), mostly too low. That missed our marks, but beat predicting no change between like cases. HSE06's isotropic hyperfine couplings were a median of 22% from 9 measured ones. That missed our marks, but beat predicting no change between like cases. For Si₃N₄ on the polar faces of GaN, the HSE06 barrier for holes from amorphous Si₃N₄ into GaN, at its (0001) face, is 0.10 eV (23%) over the median of 4 laboratories' measurements, which span 1.6 eV. For Si₃N₄ on the polar faces of GaN, the HSE06 barrier for holes from GaN into amorphous Si₃N₄, at its (000-1) face, is 0.51 eV (11% of the latter layer's calculated gap) under the median of 2 laboratories' measurements. At the nitride's K centre (a dangling bond on Si with three N behind it), HSE06 had the neutral's spin on that Si, as measured, at 6 of 6 sites, and the measured negative U at 2 of 6 sites (with no value at 1). The mean of its two levels was 1.22 eV too low (27% of the gap). This is no independent check. "}, {"for": ["25%: a vacancy of N, with Al₀.₂₅Ga₀.₇₅N"], "about": "Plane-wave PAW DFT, with waves that fade out about a cutoff of 510 eV and end at 561, the one k-point (¼, ¼, ¼) and 0.01 eV of Gaussian smearing. The meta-GGA r²SCAN and the screened hybrid HSE06 each relaxed all the atoms, at a fixed lattice. The learned potential PET-MAD proposed the forms. Each defect is in its lowest held charge, and a group such as OH is whole unless a note says otherwise. A layer's band edges are calculated apart, in the same functional on a k-mesh, and lined up by the potential at its inner atoms. They are the bulk material's, and lack a thin layer's confinement, though a monolayer's are those of the lone sheet. A crystal's have r²SCAN's shift from spin–orbit coupling, which nothing else has, and a glass's lie in the tails of its bands. Against 10 measured activation energies of H₂'s reaction with dangling bonds and of the H's loss, with zero-point terms, HSE06 was 0.35 eV off on average (16% of their size). That missed our marks, but beat predicting no change between like cases. The others' mean misses were: HISS 0.36 eV (17%), r²SCAN 0.39 eV (18%). At the Si and Ge of a channel, its barriers counted from H₂ in the gas were on average 0.33 eV too low (21%), and its energies to free an H atom 0.48 eV too high (18%). Some of the measured barriers count from H₂ dissolved in the oxide, which could move that first error by 0.1 eV (6%) either way. Those are all in Si, SiGe, SiC or SiO₂, and no other material's, passivant's or step's energy was checked. r²SCAN's anharmonic X–H stretches were on average 2.6% from 12 measured ones, some of them on free surfaces. That failed our check, as it did no better between like cases than predicting no change. Against 10 measured levels of dangling bonds at Si and SiC under SiO₂, HSE06 was 0.58 eV off on average (28% of the gap). That failed our check, as it did no better between like cases than predicting no change. On Si its +1/0 levels were on average 0.31 eV too low (28%), and its 0/−1 levels 0.13 eV too high (12%). On SiC those of a C adatom over a second-layer C, which may not be the measured centre, were 2.01 eV too high (62%). On the hollow site, which was tried afterwards, its +1/0 level was 0.43 eV too low (13%), and its 0/−1 level 0.92 eV too high (28%). Against 46 measured levels of main-group defects in bulk crystals, placed in the middle of such stacks' channels, HSE06 gave a value for 43, and was 0.13 eV off on average (7% of the gap). That missed our marks, but beat predicting no change between like cases. Against 24 measured levels of transition metals placed likewise, HSE06 was 0.18 eV off on average (13% of the gap). That passed our check. Against 9 measured levels in insulators, which are less surely assigned, HSE06 gave a value for 7, and was 0.54 eV off on average (8% of the insulator's calculated gap), mostly too low. That missed our marks, but beat predicting no change between like cases. Against 36 measured valence offsets at insulators, HSE06 was 0.73 eV off on average (36% of their size), mostly too low. That missed our marks, but beat predicting no change between like cases. HSE06's isotropic hyperfine couplings were a median of 22% from 9 measured ones. That missed our marks, but beat predicting no change between like cases. For Si₃N₄ on the polar faces of Al₀.₂₅Ga₀.₇₅N, the HSE06 barrier for holes from Al₀.₂₅Ga₀.₇₅N into amorphous Si₃N₄, at its (0001) face, is 0.83 eV (19% of the latter layer's calculated gap) under one laboratory's measurement. For Si₃N₄ on the polar faces of Al₀.₂₅Ga₀.₇₅N, the HSE06 barrier for electrons from Al₀.₂₅Ga₀.₇₅N into amorphous Si₃N₄, at its (0001) face, is 0.70 eV (94%) over one laboratory's measurement. At the nitride's K centre (a dangling bond on Si with three N behind it), HSE06 had the neutral's spin on that Si, as measured, at 6 of 6 sites, and the measured negative U at 2 of 6 sites (with no value at 1). The mean of its two levels was 1.22 eV too low (27% of the gap). This is no independent check. "}], "members": [{"member": "0%: a vacancy of N, with GaN", "note": "In HSE06's charge +3 the passivant has left the vacancy's neighbours, and bonds only to N253 and N284. That charge's energies and levels are those of the open vacancy with the passivant beside it. In HSE06's charge +2 the passivant has left the vacancy's neighbours, and bonds only to N253 and N284. That charge's energies and levels are those of the open vacancy with the passivant beside it. With the passivant: In HSE06 these atoms have left their sites in the clean stack, by up to 1.5 Å: in charge +1, Si225. The energies and levels of such a charge include that rearrangement. With the passivant: In HSE06's charge −1 one of the stack's own H atoms has left its bond (N155–H156), which makes another defect. Its energy and levels include that reaction.", "HSE06": 2.89, "HISS": 3.36, "TASK": 2.52, "r²SCAN": 2.27}, {"member": "25%: a vacancy of N, with Al₀.₂₅Ga₀.₇₅N", "note": "Bare: In HSE06 these atoms have left their sites in the clean stack, by up to 1.5 Å: in charge 0 and −1, Si225. The energies and levels of such a charge include that rearrangement. Bare: In charge −1 the atoms ended in different forms in HSE06 and r²SCAN, so part of their difference is one of structure. With the passivant: In HSE06 these atoms have left their sites in the clean stack, by up to 1.5 Å: in charge +1, Si225. The energies and levels of such a charge include that rearrangement. With the passivant: In charge +3 and −1 the atoms ended in different forms in HSE06 and r²SCAN, so part of their difference is one of structure.", "HSE06": 3.13, "HISS": 3.51, "TASK": 2.7, "r²SCAN": 2.51}], "agreement": {"margin": 0.05, "HISS against HSE06": {"on_each_member's_sign": {"agree": 2, "disagree": 0}, "on_each_pair's_order": {"agree": 1, "disagree": 0}, "mean_difference": 0.425, "mean_absolute_difference_as_percent_of_the_mean_size": 14.1, "mean_absolute_difference_in_changes_between_members_as_percent_of_their_mean_size": 37.5}, "TASK against HSE06": {"on_each_member's_sign": {"agree": 2, "disagree": 0}, "on_each_pair's_order": {"agree": 1, "disagree": 0}, "mean_difference": -0.4, "mean_absolute_difference_as_percent_of_the_mean_size": 13.3, "mean_absolute_difference_in_changes_between_members_as_percent_of_their_mean_size": 25.0}, "r²SCAN against HSE06": {"on_each_member's_sign": {"agree": 2, "disagree": 0}, "on_each_pair's_order": {"agree": 1, "disagree": 0}, "mean_difference": -0.62, "mean_absolute_difference_as_percent_of_the_mean_size": 20.6, "mean_absolute_difference_in_changes_between_members_as_percent_of_their_mean_size": 0.0}}}, {"quantity": "the level 0/−1 with the passivant, in eV over the valence edge of the material that each member names", "methods_and_checks": [{"for": ["0%: a vacancy of N, with GaN"], "about": "Plane-wave PAW DFT, with waves that fade out about a cutoff of 510 eV and end at 561, the one k-point (¼, ¼, ¼) and 0.01 eV of Gaussian smearing. The meta-GGA r²SCAN and the screened hybrid HSE06 each relaxed all the atoms, at a fixed lattice. The learned potential PET-MAD proposed the forms. Each defect is in its lowest held charge, and a group such as OH is whole unless a note says otherwise. A layer's band edges are calculated apart, in the same functional on a k-mesh, and lined up by the potential at its inner atoms. They are the bulk material's, and lack a thin layer's confinement, though a monolayer's are those of the lone sheet. A crystal's have r²SCAN's shift from spin–orbit coupling, which nothing else has, and a glass's lie in the tails of its bands. Against 10 measured activation energies of H₂'s reaction with dangling bonds and of the H's loss, with zero-point terms, HSE06 was 0.35 eV off on average (16% of their size). That missed our marks, but beat predicting no change between like cases. The others' mean misses were: HISS 0.36 eV (17%), r²SCAN 0.39 eV (18%). At the Si and Ge of a channel, its barriers counted from H₂ in the gas were on average 0.33 eV too low (21%), and its energies to free an H atom 0.48 eV too high (18%). Some of the measured barriers count from H₂ dissolved in the oxide, which could move that first error by 0.1 eV (6%) either way. Those are all in Si, SiGe, SiC or SiO₂, and no other material's, passivant's or step's energy was checked. r²SCAN's anharmonic X–H stretches were on average 2.6% from 12 measured ones, some of them on free surfaces. That failed our check, as it did no better between like cases than predicting no change. Against 10 measured levels of dangling bonds at Si and SiC under SiO₂, HSE06 was 0.58 eV off on average (28% of the gap). That failed our check, as it did no better between like cases than predicting no change. On Si its +1/0 levels were on average 0.31 eV too low (28%), and its 0/−1 levels 0.13 eV too high (12%). On SiC those of a C adatom over a second-layer C, which may not be the measured centre, were 2.01 eV too high (62%). On the hollow site, which was tried afterwards, its +1/0 level was 0.43 eV too low (13%), and its 0/−1 level 0.92 eV too high (28%). Against 46 measured levels of main-group defects in bulk crystals, placed in the middle of such stacks' channels, HSE06 gave a value for 43, and was 0.13 eV off on average (7% of the gap). That missed our marks, but beat predicting no change between like cases. Against 24 measured levels of transition metals placed likewise, HSE06 was 0.18 eV off on average (13% of the gap). That passed our check. Against 9 measured levels in insulators, which are less surely assigned, HSE06 gave a value for 7, and was 0.54 eV off on average (8% of the insulator's calculated gap), mostly too low. That missed our marks, but beat predicting no change between like cases. Against 36 measured valence offsets at insulators, HSE06 was 0.73 eV off on average (36% of their size), mostly too low. That missed our marks, but beat predicting no change between like cases. HSE06's isotropic hyperfine couplings were a median of 22% from 9 measured ones. That missed our marks, but beat predicting no change between like cases. For Si₃N₄ on the polar faces of GaN, the HSE06 barrier for holes from amorphous Si₃N₄ into GaN, at its (0001) face, is 0.10 eV (23%) over the median of 4 laboratories' measurements, which span 1.6 eV. For Si₃N₄ on the polar faces of GaN, the HSE06 barrier for holes from GaN into amorphous Si₃N₄, at its (000-1) face, is 0.51 eV (11% of the latter layer's calculated gap) under the median of 2 laboratories' measurements. At the nitride's K centre (a dangling bond on Si with three N behind it), HSE06 had the neutral's spin on that Si, as measured, at 6 of 6 sites, and the measured negative U at 2 of 6 sites (with no value at 1). The mean of its two levels was 1.22 eV too low (27% of the gap). This is no independent check. "}, {"for": ["25%: a vacancy of N, with Al₀.₂₅Ga₀.₇₅N"], "about": "Plane-wave PAW DFT, with waves that fade out about a cutoff of 510 eV and end at 561, the one k-point (¼, ¼, ¼) and 0.01 eV of Gaussian smearing. The meta-GGA r²SCAN and the screened hybrid HSE06 each relaxed all the atoms, at a fixed lattice. The learned potential PET-MAD proposed the forms. Each defect is in its lowest held charge, and a group such as OH is whole unless a note says otherwise. A layer's band edges are calculated apart, in the same functional on a k-mesh, and lined up by the potential at its inner atoms. They are the bulk material's, and lack a thin layer's confinement, though a monolayer's are those of the lone sheet. A crystal's have r²SCAN's shift from spin–orbit coupling, which nothing else has, and a glass's lie in the tails of its bands. Against 10 measured activation energies of H₂'s reaction with dangling bonds and of the H's loss, with zero-point terms, HSE06 was 0.35 eV off on average (16% of their size). That missed our marks, but beat predicting no change between like cases. The others' mean misses were: HISS 0.36 eV (17%), r²SCAN 0.39 eV (18%). At the Si and Ge of a channel, its barriers counted from H₂ in the gas were on average 0.33 eV too low (21%), and its energies to free an H atom 0.48 eV too high (18%). Some of the measured barriers count from H₂ dissolved in the oxide, which could move that first error by 0.1 eV (6%) either way. Those are all in Si, SiGe, SiC or SiO₂, and no other material's, passivant's or step's energy was checked. r²SCAN's anharmonic X–H stretches were on average 2.6% from 12 measured ones, some of them on free surfaces. That failed our check, as it did no better between like cases than predicting no change. Against 10 measured levels of dangling bonds at Si and SiC under SiO₂, HSE06 was 0.58 eV off on average (28% of the gap). That failed our check, as it did no better between like cases than predicting no change. On Si its +1/0 levels were on average 0.31 eV too low (28%), and its 0/−1 levels 0.13 eV too high (12%). On SiC those of a C adatom over a second-layer C, which may not be the measured centre, were 2.01 eV too high (62%). On the hollow site, which was tried afterwards, its +1/0 level was 0.43 eV too low (13%), and its 0/−1 level 0.92 eV too high (28%). Against 46 measured levels of main-group defects in bulk crystals, placed in the middle of such stacks' channels, HSE06 gave a value for 43, and was 0.13 eV off on average (7% of the gap). That missed our marks, but beat predicting no change between like cases. Against 24 measured levels of transition metals placed likewise, HSE06 was 0.18 eV off on average (13% of the gap). That passed our check. Against 9 measured levels in insulators, which are less surely assigned, HSE06 gave a value for 7, and was 0.54 eV off on average (8% of the insulator's calculated gap), mostly too low. That missed our marks, but beat predicting no change between like cases. Against 36 measured valence offsets at insulators, HSE06 was 0.73 eV off on average (36% of their size), mostly too low. That missed our marks, but beat predicting no change between like cases. HSE06's isotropic hyperfine couplings were a median of 22% from 9 measured ones. That missed our marks, but beat predicting no change between like cases. For Si₃N₄ on the polar faces of Al₀.₂₅Ga₀.₇₅N, the HSE06 barrier for holes from Al₀.₂₅Ga₀.₇₅N into amorphous Si₃N₄, at its (0001) face, is 0.83 eV (19% of the latter layer's calculated gap) under one laboratory's measurement. For Si₃N₄ on the polar faces of Al₀.₂₅Ga₀.₇₅N, the HSE06 barrier for electrons from Al₀.₂₅Ga₀.₇₅N into amorphous Si₃N₄, at its (0001) face, is 0.70 eV (94%) over one laboratory's measurement. At the nitride's K centre (a dangling bond on Si with three N behind it), HSE06 had the neutral's spin on that Si, as measured, at 6 of 6 sites, and the measured negative U at 2 of 6 sites (with no value at 1). The mean of its two levels was 1.22 eV too low (27% of the gap). This is no independent check. "}], "members": [{"member": "0%: a vacancy of N, with GaN", "note": "In HSE06 these two charges are never the lowest together. In HSE06's charge +3 the passivant has left the vacancy's neighbours, and bonds only to N253 and N284. That charge's energies and levels are those of the open vacancy with the passivant beside it. In HSE06's charge +2 the passivant has left the vacancy's neighbours, and bonds only to N253 and N284. That charge's energies and levels are those of the open vacancy with the passivant beside it. With the passivant: In HSE06 these atoms have left their sites in the clean stack, by up to 1.5 Å: in charge +1, Si225. The energies and levels of such a charge include that rearrangement. With the passivant: In HSE06's charge −1 one of the stack's own H atoms has left its bond (N155–H156), which makes another defect. Its energy and levels include that reaction.", "HSE06": 2.73, "HISS": 3.33, "TASK": 2.64, "r²SCAN": 2.23}, {"member": "25%: a vacancy of N, with Al₀.₂₅Ga₀.₇₅N", "note": "In HSE06 these two charges are never the lowest together. Bare: In HSE06 these atoms have left their sites in the clean stack, by up to 1.5 Å: in charge 0 and −1, Si225. The energies and levels of such a charge include that rearrangement. Bare: In charge −1 the atoms ended in different forms in HSE06 and r²SCAN, so part of their difference is one of structure. With the passivant: In HSE06 these atoms have left their sites in the clean stack, by up to 1.5 Å: in charge +1, Si225. The energies and levels of such a charge include that rearrangement. With the passivant: In charge +3 and −1 the atoms ended in different forms in HSE06 and r²SCAN, so part of their difference is one of structure.", "HSE06": 3.04, "HISS": 3.44, "TASK": 2.83, "r²SCAN": 2.56}], "agreement": {"margin": 0.05, "HISS against HSE06": {"on_each_member's_sign": {"agree": 2, "disagree": 0}, "on_each_pair's_order": {"agree": 1, "disagree": 0}, "mean_difference": 0.5, "mean_absolute_difference_as_percent_of_the_mean_size": 17.3, "mean_absolute_difference_in_changes_between_members_as_percent_of_their_mean_size": 64.5}, "TASK against HSE06": {"on_each_member's_sign": {"agree": 2, "disagree": 0}, "on_each_pair's_order": {"agree": 1, "disagree": 0}, "mean_difference": -0.15, "mean_absolute_difference_as_percent_of_the_mean_size": 5.2, "mean_absolute_difference_in_changes_between_members_as_percent_of_their_mean_size": 38.7}, "r²SCAN against HSE06": {"on_each_member's_sign": {"agree": 2, "disagree": 0}, "on_each_pair's_order": {"agree": 1, "disagree": 0}, "mean_difference": -0.49, "mean_absolute_difference_as_percent_of_the_mean_size": 17.0, "mean_absolute_difference_in_changes_between_members_as_percent_of_their_mean_size": 6.5}}}]}